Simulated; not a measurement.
{"formula": "Nb2Mn3Ir", "space_group": "C2", "property": "relaxed structure and formation energy", "method": {"name": "r²SCAN", "program": "dft", "known_error": "On magnetic metals in our tests, it missed measured formation enthalpies by 0.08 eV per atom and volumes by 2% on average. Its competing phases and elements may have used any of our builds. Put on one zero, their energies agreed within 0.13 meV per atom in nine of ten, but about one magnetic run in fifty ended in another state."}, "notes": ["The hull is built from a list of measured and predicted phases of these elements, in the same method. Most of those were relaxed by a learned potential and then loosely by DFT, which in a few left the potential's cell as it was.", "In our tests the cohesive energies of 22 transition metals missed by 0.4 eV per atom on average, and a compound carries its elements' errors in proportion.", "The states at the Fermi level are averaged over about 0.1 eV.", "A label such as Mn1 counts that element's sites, in the structure's order.", "The formation energy is relative to bcc Nb, antiferromagnetic δ-Mn (lower in r²SCAN than its usual form) and fcc Ir.", "A non-collinear magnetic order, of which none was calculated, may be lower.", "r²SCAN can give a metal moments that are too large, or that the real one lacks, and can choose the wrong order.", "r²SCAN's large moments on Mn made several metals' volumes over 5% too large in our tests."], "values": {"formation_energy_eV_per_atom": -0.268, "energy_above_hull_meV_per_atom": 29, "cohesive_energy_eV_per_atom": 5.21, "band_gap_eV": 0.0, "states_at_fermi_level_per_eV_per_atom": 0.91, "unenhanced_sommerfeld_coefficient_mJ_per_K2_per_mol_of_atoms": 2.14, "density_g_per_cm3": 10.01, "volume_Å3_per_atom": 15.01, "magnetic_order": "antiferromagnetic", "kind_of_order_is_decided_in_this_method": true, "net_moment_μB_per_formula_unit": 0.0, "formation_energy_with_spin_orbit_eV_per_atom": -0.275, "band_gap_with_spin_orbit_eV": 0.0, "states_at_fermi_level_with_spin_orbit_per_eV_per_atom": 0.91, "dimensions_of_bonding": 3, "is_polar": true, "nearest_neighbours_Å": {"Mn–Mn": 2.42, "Mn–Ir": 2.53, "Nb–Ir": 2.82}, "neighbours": {"Nb": "3 Ir (1 at 2.82, 1 at 2.96 and 1 at 3.02 Å), 9 Mn at 2.90 to 3.04 Å and 4 Nb (1 at 3.06, 2 at 3.08 and 1 at 3.11 Å)", "Mn1": "4 Mn (2 at 2.42 and 2 at 2.58 Å), 2 Ir at 2.53 Å and 6 Nb (2 at 2.90, 2 at 2.96 and 2 at 3.01 Å) [icosahedron]", "Mn2": "4 Mn (1 at 2.42, 2 at 2.49 and 1 at 2.58 Å), 2 Ir at 2.53 and 2.55 Å and 6 Nb at 2.93 to 3.04 Å [icosahedron]", "Ir": "6 Mn (4 at 2.53 and 2 at 2.55 Å) and 6 Nb (2 at 2.82, 2 at 2.96 and 2 at 3.02 Å) [icosahedron]"}, "lowest_mixture_of_other_formulas": [{"formula": "Nb3Ir", "space_group": "Pm-3n", "share_of_atoms": 0.444, "formation_energy_eV_per_atom": -0.487, "structure_is_from": "the Materials Project"}, {"formula": "Mn", "share_of_atoms": 0.333}, {"formula": "Mn3Ir", "space_group": "Pm-3m", "share_of_atoms": 0.222, "formation_energy_eV_per_atom": -0.363, "structure_is_by_analogy": true}], "energy_above_that_mixture_meV_per_atom": 29}, "structure": {"cell": {"a": 8.683, "b": 4.967, "c": 5.067, "beta": 124.52}, "sites": [["Nb", "4c", 0.1226, 0, 0.3719], ["Mn", "2a", 0, 0.507, 0], ["Mn", "4c", 0.2438, 0.2713, 0.0005], ["Ir", "2b", 0, 0.5237, 0.5]], "relaxed_in": "r²SCAN", "before_relaxation": {"source": "a calculated one from the Alexandria database", "space_group": "C2/m", "cell": {"a": 8.38, "b": 4.905, "c": 5.034, "beta": 124.16}, "sites": [["Nb", "4i", 0.38, 0, 0.6357], ["Mn", "2a", 0, 0, 0], ["Mn", "4e", 0.25, 0.25, 0], ["Ir", "2c", 0, 0, 0.5]]}}, "notes_on_the_results": {"notes": ["DFT reaches this structure both by itself and after a learned potential has taken the relaxation's first steps. No distortion of lower symmetry was looked for, except any that an order of spins or orbitals brings, so the crystal may be unstable against one.", "The values with spin–orbit coupling rest on a further run, with no atom moved and the spins started at 59° to c. All the others leave it out. The coupling's change in the states at the Fermi level is only rough, above all near a band's edge, since its tetrahedra aren't corrected for the bands' curvature.", "The crystal's relaxation began in space group C2/m with 6 atoms in the primitive cell, and didn't keep that symmetry.", "Another structure of this formula, one from Alexandria in space group P6_3/mmc, lies 24 meV per atom below the crystal. That structure has a formation energy of −0.292 eV per atom and 14.9 Å³ per atom, and is listed with 12 atoms in its primitive cell. On its own mesh of k-points, that structure's gap is zero in r²SCAN.", "The starting and relaxed structures are both distorted forms of one more symmetric crystal, but about different axes of it. So the two cells' axes are turned against each other, and their lengths and sites can't be compared one by one. The given structure, and any values by direction, are those of one domain of that distortion. A mixture of domains, or warmth, could average the distortion out."]}, "run_times": {"relaxation_and_ground_state": ["The learned potential PET-OMat, first guess at the structure, which DFT may not use (6 atoms): 6 s on 4 vCPUs (AMD EPYC).", "r²SCAN single point, 3 runs (6 atoms, spin-polarised): from 36 s (5×5×5 k-mesh) to 43 s (8×8×8 k-mesh, light settings) on 4 vCPUs (Intel Xeon), summing to 2.0 min.", "r²SCAN relaxation, 9 runs (spin-polarised): from 11 s (6 atoms, 432 k-points, 7 steps) to 4.1 min (12 atoms, 240 k-points, 9 steps) on 16 vCPUs, summing to 9.3 min.", "r²SCAN single point, 4 runs (spin-polarised): from 18 s (6 atoms, 8×8×8 k-mesh, light settings) to 31 s (6 atoms, 1,024 k-points) on 4 vCPUs (Intel Xeon), summing to 1.7 min.", "r²SCAN single point, 9 runs (spin-polarised): from 8 s (6 atoms, 10×10×10 k-mesh) to 45 s (12 atoms, 256 k-points, light settings) on 16 vCPUs, summing to 3.1 min.", "r²SCAN single point with band energies, 2 runs (12 atoms, 500 k-points, bands at 343 k-points, spin-polarised): 3.5 to 4.1 min each on 16 vCPUs (Intel Xeon).", "r²SCAN single point with density of states (12 atoms, 108 k-points, 864-point k-mesh for the density of states, spin-polarised): 69 s on 16 vCPUs (Intel Xeon).", "r²SCAN+SOC single point with density of states (12 atoms, 108 k-points, 864-point k-mesh for the density of states): 2.6 min on 16 vCPUs (Intel Xeon).", "Together these used 6.6 vCPU-hours."]}}